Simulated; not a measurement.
{"material": "amorphous La₀.₈Y₀.₂O₁.₂₉N₀.₁₄ on GaN", "family": "amorphous insulators on GaN and silicon carbide", "design": {"channel": "GaN", "host": "La", "guest": "Y", "share": 0.2, "nitrogen": 0.1}, "what": "one periodic stack of amorphous La₀.₈Y₀.₂O₁.₂₉N₀.₁₄ and GaN(0001), with two interfaces", "formula": "Ga120La32Y8H18N126O60", "method": "Quenched from the melt with the learned potential PET-MAD, and partly relaxed in r²SCAN with the channel's inner planes held. The barriers use this stack's line-up, HSE06 edges for the channel, and dielectric-dependent PBE0 edges for the vibrating glass. The channel is two mirrored halves, whose backs are capped with hydrogen and face each other across a gap.", "check_against_measurements": {"summary": "Barriers for holes were compared with 18 photoemission values from three groups, mostly of simple oxides on GaN. A change of insulator within one group's values was 0.63 eV off, against 1.03 eV for predicting no change, but among the metal oxides alone it was hardly better than predicting no change. Barriers for electrons failed the same check (1.6 eV off, no better than no change), and oxynitrides, the interface's own dipole and the other properties are unchecked.", "properties": {"barrier for holes": {"bar": "missed, with an error in a change of 0.63 eV, where 0.5 was allowed and predicting no change gives 1.03", "least_change_taken_as_resolved": "0.65 eV"}}, "failed": {"barrier for electrons": "an error in a change of 1.63 eV, against a bar of 0.50 and 1.60 for predicting no change"}}, "known_limit": "Against 12 measured cases on GaN and SiC, ten of this method's conduction edges were within about 0.8 eV, as often high as low. MgO's was about 3 eV too low, and that of an oxide of Al and Ti 1.5 eV too high. So a change in the barrier for electrons between insulators was no better than predicting none.", "caveats": ["By our own rule, a cell is partly crystallised if its cations' strongest Bragg peak is over half a perfect crystal's. Glassy ones have 0.15 to 0.4 of it, and some lie between.", "The hybrid's gaps of these glasses can miss those of real films by about 2 eV either way. Silica's is 9.9 eV against a measured 8.9 (Afanas'ev and Stesmans, 2000), and MgO's barriers on GaN are 2.3 eV for holes and 0.1 for electrons, against a measured 1.2 and 2.8 (Supardan and colleagues, 2019)."], "against_photoemission": "This very pair wasn't compared. In the check's La₂O₃ on GaN, the barrier for holes is 0.97 eV below one group's measured value. Nitrogen moves the valence edge, and this design may miss by another amount.", "quench_ps": 13.8, "partly_crystallised": false, "strongest_bragg_peak_of_the_cations": 0.403, "barriers_ev": {"electrons": 0.641, "holes": 0.037}, "r2scan_gap_at_one_k_point_ev": 1.331, "largest_force_left_ev_angstrom": 0.241, "structure_from_learned_potential": {"lattice_angstrom": [[9.567, 5.524, 0.0], [-9.567, 5.524, 0.0], [0.0, 0.0, 49.391]], "sites_fractional": [["Ga", 0.9988, 0.4944, 0.5688], ["Ga", 0.1714, 0.834, 0.5696], ["Ga", 0.0089, 0.0242, 0.567], ["Ga", 0.1517, 0.3073, 0.5694], ["Ga", 0.3391, 0.6618, 0.5683], ["Ga", 0.3436, 0.1642, 0.5724], ["Ga", 0.504, 0.5017, 0.5683], ["Ga", 0.666, 0.8545, 0.5655], ["Ga", 0.5163, 0.9967, 0.5676], ["Ga", 0.6713, 0.3359, 0.5655], ["Ga", 0.8365, 0.6837, 0.5693], ["Ga", 0.8174, 0.1481, 0.5705], ["N", 0.1678, 0.6634, 0.5569], ["N", 0.343, 0.9973, 0.5572], ["N", 0.1851, 0.1676, 0.5532], ["N", 0.3258, 0.4874, 0.5573], ["N", 0.4923, 0.8251, 0.5522], ["N", 0.5031, 0.3346, 0.5556], ["N", 0.6666, 0.6782, 0.5561], ["N", 0.8386, 0.0026, 0.5527], ["N", 0.6694, 0.1708, 0.553], ["N", 0.839, 0.5123, 0.5566], ["N", 0.0079, 0.8464, 0.557], ["N", 0.9912, 0.3245, 0.5566], ["Ga", 0.1672, 0.6666, 0.5163], ["Ga", 0.335, 0.0007, 0.5168], ["Ga", 0.1699, 0.1673, 0.5149], ["Ga", 0.3317, 0.4974, 0.5165], ["Ga", 0.4985, 0.8324, 0.5139], ["Ga", 0.4987, 0.3322, 0.516], ["Ga", 0.6666, 0.6682, 0.5159], ["Ga", 0.8344, 0.001, 0.5142], ["Ga", 0.6674, 0.1669, 0.5146], ["Ga", 0.8346, 0.502, 0.516], ["Ga", 0.0016, 0.8358, 0.5163], ["Ga", 0.9983, 0.3314, 0.5164], ["N", 0.0, 0.5, 0.5025], ["N", 0.1667, 0.8333, 0.5025], ["N", 0.0, 0.0, 0.5025], ["N", 0.1667, 0.3333, 0.5025], ["N", 0.3333, 0.6667, 0.5025], ["N", 0.3333, 0.1667, 0.5025], ["N", 0.5, 0.5, 0.5025], ["N", 0.6667, 0.8333, 0.5025], ["N", 0.5, 0.0, 0.5025], ["N", 0.6667, 0.3333, 0.5025], ["N", 0.8333, 0.6667, 0.5025], ["N", 0.8333, 0.1667, 0.5025], ["Ga", 0.0, 0.5, 0.4629], ["Ga", 0.1667, 0.8333, 0.4629], ["Ga", 0.0, 0.0, 0.4629], ["Ga", 0.1667, 0.3333, 0.4629], ["Ga", 0.3333, 0.6667, 0.4629], ["Ga", 0.3333, 0.1667, 0.4629], ["Ga", 0.5, 0.5, 0.4629], ["Ga", 0.6667, 0.8333, 0.4629], ["Ga", 0.5, 0.0, 0.4629], ["Ga", 0.6667, 0.3333, 0.4629], ["Ga", 0.8333, 0.6667, 0.4629], ["Ga", 0.8333, 0.1667, 0.4629], ["N", 0.1667, 0.6667, 0.4499], ["N", 0.3333, 1.0, 0.4499], ["N", 0.1667, 0.1667, 0.4499], ["N", 0.3333, 0.5, 0.4499], ["N", 0.5, 0.8333, 0.4499], ["N", 0.5, 0.3333, 0.4499], ["N", 0.6667, 0.6667, 0.4499], ["N", 0.8333, 1.0, 0.4499], ["N", 0.6667, 0.1667, 0.4499], ["N", 0.8333, 0.5, 0.4499], ["N", 0.0, 0.8333, 0.4499], ["N", 1.0, 0.3333, 0.4499], ["Ga", 0.1667, 0.6667, 0.4103], ["Ga", 0.3333, 1.0, 0.4103], ["Ga", 0.1667, 0.1667, 0.4103], ["Ga", 0.3333, 0.5, 0.4103], ["Ga", 0.5, 0.8333, 0.4103], ["Ga", 0.5, 0.3333, 0.4103], ["Ga", 0.6667, 0.6667, 0.4103], ["Ga", 0.8333, 1.0, 0.4103], ["Ga", 0.6667, 0.1667, 0.4103], ["Ga", 0.8333, 0.5, 0.4103], ["Ga", 0.0, 0.8333, 0.4103], ["Ga", 1.0, 0.3333, 0.4103], ["N", 0.0, 0.5, 0.3974], ["N", 0.1667, 0.8333, 0.3974], ["N", 0.0, 0.0, 0.3974], ["N", 0.1667, 0.3333, 0.3974], ["N", 0.3333, 0.6667, 0.3974], ["N", 0.3333, 0.1667, 0.3974], ["N", 0.5, 0.5, 0.3974], ["N", 0.6667, 0.8333, 0.3974], ["N", 0.5, 0.0, 0.3974], ["N", 0.6667, 0.3333, 0.3974], ["N", 0.8333, 0.6667, 0.3974], ["N", 0.8333, 0.1667, 0.3974], ["Ga", 0.0, 0.5, 0.3577], ["Ga", 0.1667, 0.8333, 0.3577], ["Ga", 0.0, 0.0, 0.3577], ["Ga", 0.1667, 0.3333, 0.3577], ["Ga", 0.3333, 0.6667, 0.3577], ["Ga", 0.3333, 0.1667, 0.3577], ["Ga", 0.5, 0.5, 0.3577], ["Ga", 0.6667, 0.8333, 0.3577], ["Ga", 0.5, 0.0, 0.3577], ["Ga", 0.6667, 0.3333, 0.3577], ["Ga", 0.8333, 0.6667, 0.3577], ["Ga", 0.8333, 0.1667, 0.3577], ["N", 0.1667, 0.6667, 0.3448], ["N", 0.3333, 1.0, 0.3448], ["N", 0.1667, 0.1667, 0.3448], ["N", 0.3333, 0.5, 0.3448], ["N", 0.5, 0.8333, 0.3448], ["N", 0.5, 0.3333, 0.3448], ["N", 0.6667, 0.6667, 0.3448], ["N", 0.8333, 1.0, 0.3448], ["N", 0.6667, 0.1667, 0.3448], ["N", 0.8333, 0.5, 0.3448], ["N", 0.0, 0.8333, 0.3448], ["N", 1.0, 0.3333, 0.3448], ["H", 0.3333, 1.0, 0.3241], ["H", 0.1667, 0.1667, 0.3241], ["H", 0.3333, 0.5, 0.3241], ["H", 0.5, 0.8333, 0.3241], ["H", 0.6667, 0.6667, 0.3241], ["H", 0.6667, 0.1667, 0.3241], ["H", 0.8333, 0.5, 0.3241], ["H", 0.0, 0.8333, 0.3241], ["H", 1.0, 0.3333, 0.3241], ["Ga", 0.9957, 0.4965, 0.9978], ["Ga", 0.1642, 0.8306, 0.0072], ["Ga", 0.0018, 0.0029, 0.0009], ["Ga", 0.1633, 0.3306, 0.9963], ["Ga", 0.3352, 0.6832, 0.0027], ["Ga", 0.336, 0.161, 0.0007], ["Ga", 0.4942, 0.4985, 0.9993], ["Ga", 0.6662, 0.8283, 0.0017], ["Ga", 0.4827, 0.9728, 0.0029], ["Ga", 0.6624, 0.3264, 0.9994], ["Ga", 0.8306, 0.662, 0.997], ["Ga", 0.818, 0.1527, 0.9985], ["N", 0.159, 0.6609, 0.0139], ["N", 0.3299, 0.9943, 0.0156], ["N", 0.171, 0.1698, 0.0125], ["N", 0.326, 0.5038, 0.0109], ["N", 0.5068, 0.8277, 0.0175], ["N", 0.498, 0.3327, 0.0126], ["N", 0.6666, 0.6606, 0.0126], ["N", 0.8327, 0.997, 0.0133], ["N", 0.6516, 0.153, 0.0123], ["N", 0.8305, 0.4963, 0.0117], ["N", 0.9956, 0.8297, 0.0124], ["N", 0.992, 0.3256, 0.0103], ["Ga", 0.1651, 0.6639, 0.0538], ["Ga", 0.3344, 0.0012, 0.0545], ["Ga", 0.1677, 0.1681, 0.0522], ["Ga", 0.3322, 0.4996, 0.0517], ["Ga", 0.5015, 0.833, 0.0552], ["Ga", 0.5005, 0.3339, 0.0522], ["Ga", 0.6668, 0.6655, 0.0522], ["Ga", 0.8329, 0.0002, 0.0526], ["Ga", 0.6655, 0.1655, 0.0522], ["Ga", 0.8332, 0.5, 0.0516], ["Ga", 0.9971, 0.8324, 0.053], ["Ga", 0.9992, 0.332, 0.0511], ["N", 0.0, 0.5, 0.0655], ["N", 0.1667, 0.8333, 0.0655], ["N", 0.0, 0.0, 0.0655], ["N", 0.1667, 0.3333, 0.0655], ["N", 0.3333, 0.6667, 0.0655], ["N", 0.3333, 0.1667, 0.0655], ["N", 0.5, 0.5, 0.0655], ["N", 0.6667, 0.8333, 0.0655], ["N", 0.5, 0.0, 0.0655], ["N", 0.6667, 0.3333, 0.0655], ["N", 0.8333, 0.6667, 0.0655], ["N", 0.8333, 0.1667, 0.0655], ["Ga", 0.0, 0.5, 0.1052], ["Ga", 0.1667, 0.8333, 0.1052], ["Ga", 0.0, 0.0, 0.1052], ["Ga", 0.1667, 0.3333, 0.1052], ["Ga", 0.3333, 0.6667, 0.1052], ["Ga", 0.3333, 0.1667, 0.1052], ["Ga", 0.5, 0.5, 0.1052], ["Ga", 0.6667, 0.8333, 0.1052], ["Ga", 0.5, 0.0, 0.1052], ["Ga", 0.6667, 0.3333, 0.1052], ["Ga", 0.8333, 0.6667, 0.1052], ["Ga", 0.8333, 0.1667, 0.1052], ["N", 0.1667, 0.6667, 0.1181], ["N", 0.3333, 1.0, 0.1181], ["N", 0.1667, 0.1667, 0.1181], ["N", 0.3333, 0.5, 0.1181], ["N", 0.5, 0.8333, 0.1181], ["N", 0.5, 0.3333, 0.1181], ["N", 0.6667, 0.6667, 0.1181], ["N", 0.8333, 1.0, 0.1181], ["N", 0.6667, 0.1667, 0.1181], ["N", 0.8333, 0.5, 0.1181], ["N", 0.0, 0.8333, 0.1181], ["N", 1.0, 0.3333, 0.1181], ["Ga", 0.1667, 0.6667, 0.1578], ["Ga", 0.3333, 1.0, 0.1578], ["Ga", 0.1667, 0.1667, 0.1578], ["Ga", 0.3333, 0.5, 0.1578], ["Ga", 0.5, 0.8333, 0.1578], ["Ga", 0.5, 0.3333, 0.1578], ["Ga", 0.6667, 0.6667, 0.1578], ["Ga", 0.8333, 1.0, 0.1578], ["Ga", 0.6667, 0.1667, 0.1578], ["Ga", 0.8333, 0.5, 0.1578], ["Ga", 0.0, 0.8333, 0.1578], ["Ga", 1.0, 0.3333, 0.1578], ["N", 0.0, 0.5, 0.1707], ["N", 0.1667, 0.8333, 0.1707], ["N", 0.0, 0.0, 0.1707], ["N", 0.1667, 0.3333, 0.1707], ["N", 0.3333, 0.6667, 0.1707], ["N", 0.3333, 0.1667, 0.1707], ["N", 0.5, 0.5, 0.1707], ["N", 0.6667, 0.8333, 0.1707], ["N", 0.5, 0.0, 0.1707], ["N", 0.6667, 0.3333, 0.1707], ["N", 0.8333, 0.6667, 0.1707], ["N", 0.8333, 0.1667, 0.1707], ["Ga", 0.0, 0.5, 0.2103], ["Ga", 0.1667, 0.8333, 0.2103], ["Ga", 0.0, 0.0, 0.2103], ["Ga", 0.1667, 0.3333, 0.2103], ["Ga", 0.3333, 0.6667, 0.2103], ["Ga", 0.3333, 0.1667, 0.2103], ["Ga", 0.5, 0.5, 0.2103], ["Ga", 0.6667, 0.8333, 0.2103], ["Ga", 0.5, 0.0, 0.2103], ["Ga", 0.6667, 0.3333, 0.2103], ["Ga", 0.8333, 0.6667, 0.2103], ["Ga", 0.8333, 0.1667, 0.2103], ["N", 0.1667, 0.6667, 0.2233], ["N", 0.3333, 1.0, 0.2233], ["N", 0.1667, 0.1667, 0.2233], ["N", 0.3333, 0.5, 0.2233], ["N", 0.5, 0.8333, 0.2233], ["N", 0.5, 0.3333, 0.2233], ["N", 0.6667, 0.6667, 0.2233], ["N", 0.8333, 1.0, 0.2233], ["N", 0.6667, 0.1667, 0.2233], ["N", 0.8333, 0.5, 0.2233], ["N", 0.0, 0.8333, 0.2233], ["N", 1.0, 0.3333, 0.2233], ["H", 0.3333, 1.0, 0.2439], ["H", 0.1667, 0.1667, 0.2439], ["H", 0.3333, 0.5, 0.2439], ["H", 0.5, 0.8333, 0.2439], ["H", 0.6667, 0.6667, 0.2439], ["H", 0.6667, 0.1667, 0.2439], ["H", 0.8333, 0.5, 0.2439], ["H", 0.0, 0.8333, 0.2439], ["H", 1.0, 0.3333, 0.2439], ["Y", 0.1596, 0.5471, 0.7518], ["O", 0.6078, 0.6097, 0.8241], ["O", 0.3807, 0.404, 0.7088], ["La", 0.8142, 0.5204, 0.6292], ["O", 0.047, 0.4714, 0.9002], ["O", 0.8353, 0.7114, 0.6068], ["O", 0.7254, 0.3675, 0.7163], ["O", 0.8371, 0.6718, 0.9591], ["O", 0.227, 0.308, 0.6573], ["O", 0.4463, 0.2157, 0.9143], ["Y", 0.0309, 0.9118, 0.8736], ["La", 0.6016, 0.1977, 0.7504], ["O", 0.8371, 0.9078, 0.649], ["N", 0.2029, 0.1297, 0.8617], ["La", 0.3217, 0.7614, 0.8728], ["O", 0.1544, 0.3345, 0.827], ["La", 0.8916, 0.8524, 0.6885], ["La", 0.2105, 0.1694, 0.698], ["O", 0.3794, 0.1777, 0.7402], ["O", 0.529, 0.9998, 0.8575], ["O", 0.8315, 0.633, 0.67], ["O", 0.3197, 0.651, 0.7176], ["La", 0.4428, 0.1627, 0.8711], ["O", 0.1236, 0.9749, 0.6705], ["La", 0.8576, 0.277, 0.6997], ["La", 0.6279, 0.4915, 0.6928], ["N", 0.7069, 0.698, 0.728], ["O", 0.4801, 0.5008, 0.9622], ["O", 0.8024, 0.8648, 0.8618], ["La", 0.8277, 0.8773, 0.9358], ["O", 0.799, 0.2437, 0.6544], ["O", 0.3689, 0.5586, 0.8673], ["La", 0.1953, 0.1476, 0.8128], ["O", 0.9484, 0.1221, 0.9044], ["O", 0.1424, 0.517, 0.6587], ["La", 0.9236, 0.0848, 0.7465], ["O", 0.0642, 0.683, 0.7517], ["O", 0.3775, 0.8276, 0.9739], ["La", 0.9424, 0.3096, 0.8053], ["O", 0.0476, 0.8993, 0.9167], ["La", 0.0183, 0.671, 0.9267], ["O", 0.7205, 0.0824, 0.729], ["La", 0.2215, 0.9313, 0.7516], ["O", 0.0083, 0.006, 0.9642], ["Y", 0.7496, 0.0631, 0.8769], ["Y", 0.6428, 0.4146, 0.8124], ["La", 0.5488, 0.0889, 0.9398], ["O", 0.9612, 0.0848, 0.7944], ["O", 0.8969, 0.7437, 0.7933], ["La", 0.0794, 0.7046, 0.8155], ["O", 0.1547, 0.3124, 0.9585], ["O", 0.1225, 0.5285, 0.7962], ["La", 0.9512, 0.2999, 0.9366], ["O", 0.3464, 0.1168, 0.9652], ["O", 0.003, 0.1749, 0.7016], ["La", 0.6412, 0.7505, 0.6258], ["O", 0.5392, 0.5205, 0.6052], ["O", 0.6053, 0.8579, 0.7893], ["N", 0.655, 0.9956, 0.5959], ["O", 0.5809, 0.3458, 0.6532], ["La", 0.1284, 0.3104, 0.8721], ["La", 0.2034, 0.1398, 0.9368], ["La", 0.4486, 0.4183, 0.7546], ["O", 0.8934, 0.24, 0.8537], ["Y", 0.8411, 0.6409, 0.7541], ["O", 0.0551, 0.9818, 0.7312], ["O", 0.5151, 0.5985, 0.6613], ["O", 0.6651, 0.4458, 0.7683], ["O", 0.6632, 0.3158, 0.9622], ["La", 0.4799, 0.9634, 0.807], ["O", 0.2404, 0.9562, 0.7988], ["La", 0.4436, 0.6843, 0.9409], ["O", 0.6921, 0.3228, 0.6026], ["La", 0.6254, 0.4615, 0.9357], ["N", 0.0976, 0.7524, 0.8649], ["O", 0.6359, 0.2083, 0.7989], ["La", 0.5292, 0.7942, 0.7424], ["O", 0.4385, 0.9438, 0.758], ["Y", 0.3181, 0.5262, 0.6822], ["O", 0.4525, 0.8656, 0.9141], ["O", 0.0174, 0.5198, 0.9608], ["La", 0.0142, 0.2843, 0.6357], ["La", 0.6102, 0.6083, 0.8705], ["O", 0.6069, 0.3834, 0.8587], ["O", 0.1566, 0.8175, 0.6079], ["La", 0.854, 0.4316, 0.8716], ["La", 0.0984, 0.982, 0.6252], ["O", 0.3748, 0.6794, 0.6058], ["O", 0.719, 0.2018, 0.904], ["N", 0.0415, 0.1584, 0.5992], ["Y", 0.411, 0.3523, 0.6317], ["O", 0.9919, 0.3264, 0.7518], ["O", 0.7744, 0.1244, 0.9618], ["O", 0.3709, 0.5726, 0.7673], ["O", 0.6144, 0.6778, 0.9154], ["La", 0.7796, 0.8445, 0.8112], ["La", 0.5796, 0.147, 0.629], ["O", 0.4046, 0.3376, 0.8005], ["O", 0.3228, 0.7466, 0.8267], ["O", 0.0091, 0.4851, 0.6074], ["O", 0.6411, 0.8191, 0.9648], ["Y", 0.1958, 0.6583, 0.6244], ["La", 0.3526, 0.5538, 0.8147], ["O", 0.8129, 0.5649, 0.9039], ["O", 0.8683, 0.4744, 0.8248], ["N", 0.3487, 0.1501, 0.6113]]}, "structure_after_r2scan": {"lattice_angstrom": [[9.567, 5.524, 0.0], [-9.567, 5.524, 0.0], [0.0, 0.0, 49.391]], "sites_fractional": [["Ga", 0.9965, 0.4952, 0.5685], ["Ga", 0.1732, 0.8327, 0.5693], ["Ga", 0.0092, 0.024, 0.5668], ["Ga", 0.1506, 0.307, 0.5699], ["Ga", 0.3347, 0.6601, 0.5691], ["Ga", 0.343, 0.1656, 0.5717], ["Ga", 0.5052, 0.5052, 0.5681], ["Ga", 0.6659, 0.8542, 0.5661], ["Ga", 0.5172, 0.9981, 0.5677], ["Ga", 0.6694, 0.3369, 0.5655], ["Ga", 0.8379, 0.682, 0.569], ["Ga", 0.8168, 0.1494, 0.5702], ["N", 0.1663, 0.6627, 0.5562], ["N", 0.3436, 0.9982, 0.5571], ["N", 0.1841, 0.1684, 0.5528], ["N", 0.3257, 0.4879, 0.5574], ["N", 0.4915, 0.8243, 0.553], ["N", 0.5024, 0.3368, 0.5554], ["N", 0.6689, 0.6795, 0.5559], ["N", 0.8381, 0.0031, 0.5529], ["N", 0.6688, 0.1723, 0.5531], ["N", 0.8368, 0.5109, 0.5558], ["N", 0.0096, 0.8466, 0.5571], ["N", 0.9912, 0.3249, 0.5568], ["Ga", 0.1671, 0.6664, 0.5162], ["Ga", 0.3351, 0.0007, 0.5168], ["Ga", 0.1699, 0.1677, 0.5148], ["Ga", 0.3313, 0.4973, 0.5168], ["Ga", 0.4982, 0.832, 0.5145], ["Ga", 0.4987, 0.3326, 0.516], ["Ga", 0.6671, 0.6687, 0.5159], ["Ga", 0.8342, 0.0008, 0.5143], ["Ga", 0.6673, 0.1672, 0.5147], ["Ga", 0.8342, 0.5019, 0.5159], ["Ga", 0.002, 0.836, 0.5165], ["Ga", 0.9984, 0.3314, 0.5166], ["N", 0.0, 0.5, 0.5025], ["N", 0.1667, 0.8333, 0.5025], ["N", 0.0, 0.0, 0.5025], ["N", 0.1667, 0.3333, 0.5025], ["N", 0.3333, 0.6667, 0.5025], ["N", 0.3333, 0.1667, 0.5025], ["N", 0.5, 0.5, 0.5025], ["N", 0.6667, 0.8333, 0.5025], ["N", 0.5, 0.0, 0.5025], ["N", 0.6667, 0.3333, 0.5025], ["N", 0.8333, 0.6667, 0.5025], ["N", 0.8333, 0.1667, 0.5025], ["Ga", 0.0, 0.5, 0.4629], ["Ga", 0.1667, 0.8333, 0.4629], ["Ga", 0.0, 0.0, 0.4629], ["Ga", 0.1667, 0.3333, 0.4629], ["Ga", 0.3333, 0.6667, 0.4629], ["Ga", 0.3333, 0.1667, 0.4629], ["Ga", 0.5, 0.5, 0.4629], ["Ga", 0.6667, 0.8333, 0.4629], ["Ga", 0.5, 0.0, 0.4629], ["Ga", 0.6667, 0.3333, 0.4629], ["Ga", 0.8333, 0.6667, 0.4629], ["Ga", 0.8333, 0.1667, 0.4629], ["N", 0.1667, 0.6667, 0.4499], ["N", 0.3333, 1.0, 0.4499], ["N", 0.1667, 0.1667, 0.4499], ["N", 0.3333, 0.5, 0.4499], ["N", 0.5, 0.8333, 0.4499], ["N", 0.5, 0.3333, 0.4499], ["N", 0.6667, 0.6667, 0.4499], ["N", 0.8333, 1.0, 0.4499], ["N", 0.6667, 0.1667, 0.4499], ["N", 0.8333, 0.5, 0.4499], ["N", 0.0, 0.8333, 0.4499], ["N", 1.0, 0.3333, 0.4499], ["Ga", 0.1667, 0.6667, 0.4103], ["Ga", 0.3333, 1.0, 0.4103], ["Ga", 0.1667, 0.1667, 0.4103], ["Ga", 0.3333, 0.5, 0.4103], ["Ga", 0.5, 0.8333, 0.4103], ["Ga", 0.5, 0.3333, 0.4103], ["Ga", 0.6667, 0.6667, 0.4103], ["Ga", 0.8333, 1.0, 0.4103], ["Ga", 0.6667, 0.1667, 0.4103], ["Ga", 0.8333, 0.5, 0.4103], ["Ga", 0.0, 0.8333, 0.4103], ["Ga", 1.0, 0.3333, 0.4103], ["N", 0.0, 0.5, 0.3974], ["N", 0.1667, 0.8333, 0.3974], ["N", 0.0, 0.0, 0.3974], ["N", 0.1667, 0.3333, 0.3974], ["N", 0.3333, 0.6667, 0.3974], ["N", 0.3333, 0.1667, 0.3974], ["N", 0.5, 0.5, 0.3974], ["N", 0.6667, 0.8333, 0.3974], ["N", 0.5, 0.0, 0.3974], ["N", 0.6667, 0.3333, 0.3974], ["N", 0.8333, 0.6667, 0.3974], ["N", 0.8333, 0.1667, 0.3974], ["Ga", 0.0, 0.5, 0.3577], ["Ga", 0.1667, 0.8333, 0.3577], ["Ga", 0.0, 0.0, 0.3577], ["Ga", 0.1667, 0.3333, 0.3577], ["Ga", 0.3333, 0.6667, 0.3577], ["Ga", 0.3333, 0.1667, 0.3577], ["Ga", 0.5, 0.5, 0.3577], ["Ga", 0.6667, 0.8333, 0.3577], ["Ga", 0.5, 0.0, 0.3577], ["Ga", 0.6667, 0.3333, 0.3577], ["Ga", 0.8333, 0.6667, 0.3577], ["Ga", 0.8333, 0.1667, 0.3577], ["N", 0.1667, 0.6667, 0.3448], ["N", 0.3333, 1.0, 0.3448], ["N", 0.1667, 0.1667, 0.3448], ["N", 0.3333, 0.5, 0.3448], ["N", 0.5, 0.8333, 0.3448], ["N", 0.5, 0.3333, 0.3448], ["N", 0.6667, 0.6667, 0.3448], ["N", 0.8333, 1.0, 0.3448], ["N", 0.6667, 0.1667, 0.3448], ["N", 0.8333, 0.5, 0.3448], ["N", 0.0, 0.8333, 0.3448], ["N", 1.0, 0.3333, 0.3448], ["H", 0.3333, 1.0, 0.3241], ["H", 0.1667, 0.1667, 0.3241], ["H", 0.3333, 0.5, 0.3241], ["H", 0.5, 0.8333, 0.3241], ["H", 0.6667, 0.6667, 0.3241], ["H", 0.6667, 0.1667, 0.3241], ["H", 0.8333, 0.5, 0.3241], ["H", 0.0, 0.8333, 0.3241], ["H", 1.0, 0.3333, 0.3241], ["Ga", 0.9974, 0.5009, 0.9988], ["Ga", 0.1652, 0.8321, 0.0075], ["Ga", 0.0023, 0.0028, 0.0003], ["Ga", 0.1608, 0.3316, 0.9959], ["Ga", 0.3349, 0.6827, 0.0014], ["Ga", 0.3358, 0.1618, 0.0003], ["Ga", 0.4929, 0.5012, 0.9978], ["Ga", 0.6661, 0.8297, 0.0014], ["Ga", 0.4824, 0.9732, 0.0019], ["Ga", 0.664, 0.3309, 0.9991], ["Ga", 0.8285, 0.6631, 0.9987], ["Ga", 0.82, 0.1547, 0.9976], ["N", 0.1622, 0.6639, 0.0144], ["N", 0.3315, 0.9962, 0.0153], ["N", 0.171, 0.1708, 0.0121], ["N", 0.3251, 0.5038, 0.0105], ["N", 0.505, 0.8281, 0.0168], ["N", 0.4979, 0.3351, 0.0119], ["N", 0.6636, 0.6614, 0.0128], ["N", 0.8336, 0.9987, 0.013], ["N", 0.6523, 0.1546, 0.0113], ["N", 0.8309, 0.498, 0.0126], ["N", 0.9965, 0.8309, 0.013], ["N", 0.9914, 0.3278, 0.0105], ["Ga", 0.1658, 0.6642, 0.0538], ["Ga", 0.3349, 0.0016, 0.0543], ["Ga", 0.1677, 0.1685, 0.0518], ["Ga", 0.332, 0.4998, 0.0512], ["Ga", 0.5012, 0.8329, 0.0546], ["Ga", 0.5004, 0.3346, 0.0517], ["Ga", 0.6658, 0.6654, 0.0522], ["Ga", 0.833, 0.0004, 0.0523], ["Ga", 0.6653, 0.1653, 0.0517], ["Ga", 0.8331, 0.4999, 0.052], ["Ga", 0.9973, 0.8329, 0.0532], ["Ga", 0.999, 0.332, 0.051], ["N", 0.0, 0.5, 0.0655], ["N", 0.1667, 0.8333, 0.0655], ["N", 0.0, 0.0, 0.0655], ["N", 0.1667, 0.3333, 0.0655], ["N", 0.3333, 0.6667, 0.0655], ["N", 0.3333, 0.1667, 0.0655], ["N", 0.5, 0.5, 0.0655], ["N", 0.6667, 0.8333, 0.0655], ["N", 0.5, 0.0, 0.0655], ["N", 0.6667, 0.3333, 0.0655], ["N", 0.8333, 0.6667, 0.0655], ["N", 0.8333, 0.1667, 0.0655], ["Ga", 0.0, 0.5, 0.1052], ["Ga", 0.1667, 0.8333, 0.1052], ["Ga", 0.0, 0.0, 0.1052], ["Ga", 0.1667, 0.3333, 0.1052], ["Ga", 0.3333, 0.6667, 0.1052], ["Ga", 0.3333, 0.1667, 0.1052], ["Ga", 0.5, 0.5, 0.1052], ["Ga", 0.6667, 0.8333, 0.1052], ["Ga", 0.5, 0.0, 0.1052], ["Ga", 0.6667, 0.3333, 0.1052], ["Ga", 0.8333, 0.6667, 0.1052], ["Ga", 0.8333, 0.1667, 0.1052], ["N", 0.1667, 0.6667, 0.1181], ["N", 0.3333, 1.0, 0.1181], ["N", 0.1667, 0.1667, 0.1181], ["N", 0.3333, 0.5, 0.1181], ["N", 0.5, 0.8333, 0.1181], ["N", 0.5, 0.3333, 0.1181], ["N", 0.6667, 0.6667, 0.1181], ["N", 0.8333, 1.0, 0.1181], ["N", 0.6667, 0.1667, 0.1181], ["N", 0.8333, 0.5, 0.1181], ["N", 0.0, 0.8333, 0.1181], ["N", 1.0, 0.3333, 0.1181], ["Ga", 0.1667, 0.6667, 0.1578], ["Ga", 0.3333, 1.0, 0.1578], ["Ga", 0.1667, 0.1667, 0.1578], ["Ga", 0.3333, 0.5, 0.1578], ["Ga", 0.5, 0.8333, 0.1578], ["Ga", 0.5, 0.3333, 0.1578], ["Ga", 0.6667, 0.6667, 0.1578], ["Ga", 0.8333, 1.0, 0.1578], ["Ga", 0.6667, 0.1667, 0.1578], ["Ga", 0.8333, 0.5, 0.1578], ["Ga", 0.0, 0.8333, 0.1578], ["Ga", 1.0, 0.3333, 0.1578], ["N", 0.0, 0.5, 0.1707], ["N", 0.1667, 0.8333, 0.1707], ["N", 0.0, 0.0, 0.1707], ["N", 0.1667, 0.3333, 0.1707], ["N", 0.3333, 0.6667, 0.1707], ["N", 0.3333, 0.1667, 0.1707], ["N", 0.5, 0.5, 0.1707], ["N", 0.6667, 0.8333, 0.1707], ["N", 0.5, 0.0, 0.1707], ["N", 0.6667, 0.3333, 0.1707], ["N", 0.8333, 0.6667, 0.1707], ["N", 0.8333, 0.1667, 0.1707], ["Ga", 0.0, 0.5, 0.2103], ["Ga", 0.1667, 0.8333, 0.2103], ["Ga", 0.0, 0.0, 0.2103], ["Ga", 0.1667, 0.3333, 0.2103], ["Ga", 0.3333, 0.6667, 0.2103], ["Ga", 0.3333, 0.1667, 0.2103], ["Ga", 0.5, 0.5, 0.2103], ["Ga", 0.6667, 0.8333, 0.2103], ["Ga", 0.5, 0.0, 0.2103], ["Ga", 0.6667, 0.3333, 0.2103], ["Ga", 0.8333, 0.6667, 0.2103], ["Ga", 0.8333, 0.1667, 0.2103], ["N", 0.1667, 0.6667, 0.2233], ["N", 0.3333, 1.0, 0.2233], ["N", 0.1667, 0.1667, 0.2233], ["N", 0.3333, 0.5, 0.2233], ["N", 0.5, 0.8333, 0.2233], ["N", 0.5, 0.3333, 0.2233], ["N", 0.6667, 0.6667, 0.2233], ["N", 0.8333, 1.0, 0.2233], ["N", 0.6667, 0.1667, 0.2233], ["N", 0.8333, 0.5, 0.2233], ["N", 0.0, 0.8333, 0.2233], ["N", 1.0, 0.3333, 0.2233], ["H", 0.3333, 1.0, 0.2439], ["H", 0.1667, 0.1667, 0.2439], ["H", 0.3333, 0.5, 0.2439], ["H", 0.5, 0.8333, 0.2439], ["H", 0.6667, 0.6667, 0.2439], ["H", 0.6667, 0.1667, 0.2439], ["H", 0.8333, 0.5, 0.2439], ["H", 0.0, 0.8333, 0.2439], ["H", 1.0, 0.3333, 0.2439], ["Y", 0.1793, 0.5792, 0.7497], ["O", 0.6077, 0.6324, 0.8197], ["O", 0.3716, 0.4312, 0.709], ["La", 0.8082, 0.5088, 0.6307], ["O", 0.0638, 0.4608, 0.8976], ["O", 0.8423, 0.7082, 0.6064], ["O", 0.7776, 0.4493, 0.7163], ["O", 0.833, 0.6739, 0.9615], ["O", 0.2278, 0.3256, 0.6565], ["O", 0.4445, 0.2426, 0.9146], ["Y", 0.0405, 0.9136, 0.8711], ["La", 0.6199, 0.2329, 0.7465], ["O", 0.8694, 0.9624, 0.6458], ["N", 0.2065, 0.1377, 0.8604], ["La", 0.3318, 0.7909, 0.8682], ["O", 0.1498, 0.35, 0.8282], ["La", 0.9033, 0.8933, 0.6881], ["La", 0.226, 0.1932, 0.6956], ["O", 0.3967, 0.2062, 0.7342], ["O", 0.5165, 0.0368, 0.8561], ["O", 0.7946, 0.6725, 0.6628], ["O", 0.3352, 0.6883, 0.7156], ["La", 0.453, 0.2105, 0.8693], ["O", 0.1337, 0.986, 0.6702], ["La", 0.8975, 0.3443, 0.6963], ["La", 0.6204, 0.5253, 0.6912], ["N", 0.7255, 0.7307, 0.7248], ["O", 0.4807, 0.5125, 0.9608], ["O", 0.831, 0.8622, 0.8544], ["La", 0.8303, 0.9267, 0.9346], ["O", 0.7893, 0.2663, 0.6536], ["O", 0.4013, 0.6199, 0.8645], ["La", 0.1939, 0.1646, 0.8115], ["O", 0.9135, 0.1266, 0.9046], ["O", 0.1076, 0.5212, 0.6653], ["La", 0.9348, 0.1245, 0.7427], ["O", 0.0799, 0.712, 0.7513], ["O", 0.3762, 0.8271, 0.9723], ["La", 0.9341, 0.3197, 0.8068], ["O", 0.0558, 0.9296, 0.9147], ["La", 0.0222, 0.7181, 0.9351], ["O", 0.742, 0.1344, 0.7261], ["La", 0.2335, 0.9593, 0.7483], ["O", 0.0145, 0.9996, 0.9639], ["Y", 0.7165, 0.0922, 0.8804], ["Y", 0.6713, 0.4614, 0.8095], ["La", 0.5492, 0.1138, 0.9397], ["O", 0.9702, 0.1116, 0.791], ["O", 0.8755, 0.7166, 0.7902], ["La", 0.084, 0.7171, 0.8093], ["O", 0.1427, 0.3116, 0.9585], ["O", 0.1216, 0.5361, 0.7932], ["La", 0.947, 0.3288, 0.9364], ["O", 0.3442, 0.1147, 0.9648], ["O", 0.9891, 0.1689, 0.6925], ["La", 0.6651, 0.7509, 0.6282], ["O", 0.54, 0.5287, 0.605], ["O", 0.6272, 0.8998, 0.7858], ["N", 0.6584, 0.0011, 0.596], ["O", 0.5627, 0.3514, 0.6547], ["La", 0.0984, 0.2969, 0.872], ["La", 0.2112, 0.1571, 0.9363], ["La", 0.4418, 0.4328, 0.7543], ["O", 0.8785, 0.2529, 0.8536], ["Y", 0.8433, 0.6389, 0.7474], ["O", 0.0729, 0.0239, 0.7292], ["O", 0.5069, 0.6211, 0.6617], ["O", 0.6559, 0.4614, 0.7651], ["O", 0.6742, 0.3329, 0.962], ["La", 0.4927, 0.9956, 0.8033], ["O", 0.2416, 0.9787, 0.795], ["La", 0.4628, 0.7085, 0.9373], ["O", 0.6769, 0.3243, 0.6028], ["La", 0.6405, 0.4864, 0.934], ["N", 0.0954, 0.7469, 0.8612], ["O", 0.6629, 0.2405, 0.7947], ["La", 0.542, 0.8213, 0.7406], ["O", 0.453, 0.9771, 0.7554], ["Y", 0.3075, 0.5435, 0.6818], ["O", 0.5274, 0.9213, 0.9112], ["O", 0.0253, 0.5393, 0.9624], ["La", 0.9761, 0.2115, 0.6403], ["La", 0.627, 0.6474, 0.8665], ["O", 0.6294, 0.4319, 0.857], ["O", 0.1658, 0.8164, 0.6077], ["La", 0.8957, 0.4905, 0.8705], ["La", 0.106, 0.9769, 0.6245], ["O", 0.3521, 0.6656, 0.6065], ["O", 0.7153, 0.244, 0.9057], ["N", 0.0455, 0.1548, 0.599], ["Y", 0.4017, 0.3574, 0.6299], ["O", 0.0296, 0.3642, 0.7405], ["O", 0.7858, 0.1295, 0.9607], ["O", 0.3856, 0.6071, 0.7662], ["O", 0.6379, 0.7009, 0.9145], ["La", 0.791, 0.8569, 0.8054], ["La", 0.5673, 0.1484, 0.6303], ["O", 0.3996, 0.3562, 0.7997], ["O", 0.3327, 0.7744, 0.8229], ["O", 0.9942, 0.4911, 0.6065], ["O", 0.6441, 0.8288, 0.9649], ["Y", 0.1769, 0.6434, 0.6262], ["La", 0.3525, 0.5687, 0.8142], ["O", 0.8475, 0.5913, 0.9079], ["O", 0.8804, 0.4951, 0.8231], ["N", 0.348, 0.1534, 0.6106]]}, "definitions": "The barrier for holes is the channel's valence edge less the insulator's, and that for electrons is the insulator's conduction edge less the channel's. By our own rule, the glass's valence edge passes over one filled level for every 20 anions, which in oxides usually puts it 0.2 to 0.7 eV under the highest, and with nitrogen can put it further. Its conduction edge passes over up to as many empty levels that are spread over fewer than ten atoms.", "run_times": ["r²SCAN and HSE06 on the channel's crystal (4 atoms): 11 s on 16 vCPUs (Intel Xeon).", "melt, quench and vibrations of the glass with PET-MAD, 6 runs (97 atoms): 1,640 to 1,784 s each on 4 vCPUs (AMD EPYC).", "r²SCAN relaxation of the glass in the DFT code, 6 runs (97 atoms): 188 to 955 s each on 16 vCPUs (AMD EPYC, Intel Xeon).", "levels of the glass in the DFT code, once with HSE06 and twice with dielectric-dependent PBE0, 6 runs (97 atoms): 416 to 800 s each on 16 vCPUs (AMD EPYC, Intel Xeon).", "melt and quench of the insulator on the channel with PET-MAD, 10 runs (274 atoms): 851 to 2,939 s each on 16 vCPUs (AMD EPYC, Intel Xeon).", "r²SCAN relaxation of the stack in the DFT code, 10 runs (364 atoms): 649 to 2,013 s each on 16 vCPUs (AMD EPYC, Intel Xeon)."]}